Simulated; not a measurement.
{"formula": "SmTb(PO4)2", "space_group": "I-4m2", "property": "refractive index and optical absorption", "method": {"name": "r²SCAN by independent particles, moved to HSE06's gap, without excitons, local fields, phonons or spin–orbit coupling", "program": "our DFT code", "known_error": "We have no test with 4f electrons held in the core, and in our tests on 54 other crystals with direct gaps over 1.2 eV, it missed the refractive index measured below the gap by 3% on average."}, "notes": ["The 4f electrons of Sm and Tb are held in the core, so every transition from or to them is missing, and the real crystal can absorb light below these onsets.", "The onsets share the error of HSE06's gap. In our tests on 19 crystals other than halides to which it gave over 6 eV, HSE06 missed the measured gap, mostly an edge of absorption, by 0.65 eV on average, and was usually too narrow.", "Coordinates of k are in the reciprocal axes of the conventional cell.", "The remaining notes are on the crystal's structure and ground state.", "Sm and Tb are calculated as trivalent, with their 4f electrons held in the core, so those moments and levels are left out. Their PAW files are pslibrary's, regenerated with an added f projector that was set by agreement with VASP.", "The gap in r²SCAN is usually too narrow, unless a real 4f level lies inside it."], "structure": {"cell": {"a": 6.981, "c": 6.089}, "sites": [["Sm", "2a", 0, 0, 0], ["Tb", "2c", 0, 0.5, 0.25], ["P", "2b", 0, 0, 0.5], ["P", "2d", 0, 0.5, 0.75], ["O", "8i", 0.1746, 0, 0.6556], ["O", "8i", 0.3279, 0, 0.0915]], "relaxed_in": "r²SCAN", "starting_structure": "a guess, made by putting other elements into another crystal's structure, and relaxing or resizing it with learned potentials"}, "values": {"refractive_index_at_long_wavelengths": 1.74, "electronic_permittivity": 3.02, "refractive_index_at_589_nm": 1.75, "refractive_index_at_589_nm_by_polarisation": {"across c": 1.73, "along c": 1.8}, "birefringence_at_long_wavelengths": 0.076, "birefringence_at_589_nm": 0.079, "abbe_number": 71, "onset_of_direct_absorption_at_1_per_μm_eV": 7.87, "onset_above_band_gap_eV": 0.15, "onset_of_direct_absorption_at_10_per_μm_eV": 8.11, "direct_absorption_at_589_nm_per_μm": 0, "efficiency_of_an_ideal_solar_cell_0.5_μm_thick_by_direct_absorption_percent": 0.0}, "ground_state": {"method": "r²SCAN", "program": "our DFT code", "energy_above_hull_meV_per_atom": 2, "magnetic_order_without_4f_moments": "none"}, "notes_on_the_results": {"notes": ["Every transition is moved up by 1.18 eV, which makes the least direct gap 7.87 eV, as in HSE06. The band gap in HSE06 is 7.72 eV, and without phonons nothing is absorbed between the two.", "The transition across r²SCAN's least direct gap, at a point near k = (0.14, 0.14, 0), is weak: its Kane energy 2|p|²/m is 0.35 eV, as a mean over polarisations (0.52 across c and 0.00 along c). The first transition at that point whose mean Kane energy is 1 eV or more lies 0.43 eV higher.", "Some polarisation reaches 1 per μm at 7.87 eV, and at 8.02 eV all of them do, a spread of 0.14 eV. By axis, it is first reached at 7.87 eV across c and 8.02 eV along c.", "Up to 15 eV, the mean ε₂, smoothed by 0.1 eV, has 5 peaks, of which the lowest in energy and the most prominent are 1.9 at 8.3 eV, 4.7 at 9.9 eV, 4.2 at 10.9 eV and 4.1 at 12.0 eV.", "The remaining notes are on the crystal's structure and ground state.", "Sm's empty 4f level may really lie below the conduction band, and narrow the gap. Tb's filled 4f level can really lie above the anions' bands, and narrow the gap greatly."]}, "run_times": {"this_property": ["Our DFT code, HSE06 single point with band energies (12 atoms, 32 k-points, bands at 3 k-points): 27 s on 16 vCPUs (Intel Xeon).", "Our DFT code, r²SCAN single point with independent-particle optics (12 atoms, 5×5×5 k-mesh, 89 bands, k·p interpolation between the k-points): 40 s on 4 vCPUs (Intel Xeon).", "Our DFT code, r²SCAN single point with independent-particle optics (12 atoms, 5×5×5 k-mesh, 1 k-point for the optics, 36 empty bands): 14 s on 4 vCPUs (Intel Xeon).", "Together these used 11 vCPU-minutes."]}}